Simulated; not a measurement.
{"formula": "Na2Al2Sb3", "space_group": "P2_1/c", "property": "spin–orbit splittings at the band edges", "method": {"name": "r²SCAN with spin–orbit coupling", "program": "dft", "known_error": "In our tests on 11 semiconductors with no atom heavier than tellurium, r²SCAN's split-off energies were typically 5% under the measured ones (in Carrier and Wei, arXiv:cond-mat/0403409), while its gaps are usually too narrow, and its spin splittings have had only one test against measurement (Sakano et al., arXiv:1205.3005)."}, "notes": ["The bands, and so the gap, were made self-consistent with spin–orbit coupling, with no atom moved.", "The crystal has an inversion, which with time reversal keeps every level twofold, so no band's spins are split.", "Coordinates of k are in the reciprocal axes of the conventional cell.", "The remaining notes are on the crystal's structure and ground state.", "Without spin–orbit coupling, a narrow gap in r²SCAN+rVV10 of a compound of Sb, Te, Hg or Tl can be too wide as well as too narrow.", "With spin–orbit coupling a gap in r²SCAN+rVV10 is usually too narrow, so it needn't be nearer the real one than the gap without."], "caution": "The crystal's structure or ground state is in some doubt; see the notes after the results.", "values": {"r²SCAN_gap_without_the_coupling_eV": 0.99, "r²SCAN_gap_with_the_coupling_eV": 0.86, "valence_top_at": "Γ", "conduction_bottom_at": "near k = (0, 0.48, 0)", "valence_spin_splitting_meV": 0, "valence_spin_splitting_coefficient_α_eV_Å": 0, "conduction_spin_splitting_meV": 0, "conduction_spin_splitting_coefficient_α_eV_Å": 0}, "structure": {"cell": {"a": 14.086, "b": 7.217, "c": 15.299, "beta": 90.36}, "sites": [["Na", "4e", 0.061, 0.059, 0.0994], ["Na", "4e", 0.1489, 0.5636, 0.0214], ["Na", "4e", 0.3646, 0.0464, 0.0121], ["Na", "4e", 0.4202, 0.5385, 0.1135], ["Al", "4e", 0.092, 0.7289, 0.262], ["Al", "4e", 0.1872, 0.2119, 0.3393], ["Al", "4e", 0.3115, 0.735, 0.3324], ["Al", "4e", 0.4056, 0.2093, 0.2715], ["Sb", "4e", 0.0214, 0.0266, 0.3436], ["Sb", "4e", 0.1621, 0.549, 0.4051], ["Sb", "4e", 0.2464, 0.227, 0.1732], ["Sb", "4e", 0.2501, 0.6744, 0.6693], ["Sb", "4e", 0.3428, 0.0476, 0.4194], ["Sb", "4e", 0.4714, 0.5326, 0.3321]], "relaxed_in": "r²SCAN+rVV10", "starting_structure": "a measured one from the Crystallography Open Database"}, "ground_state": {"method": "r²SCAN+rVV10", "program": "dft", "energy_above_hull_meV_per_atom": 1, "magnetic_order": "none"}, "notes_on_the_results": {"notes": ["Without the coupling, neither edge is a threefold level that lies clear of the other bands, so no split-off energy is given.", "The remaining notes are on the crystal's structure and ground state.", "The ground state's band edges weren't searched for again with spin–orbit coupling, so its gap with that may be too wide."]}, "run_times": {"this_property": ["r²SCAN single point, 2 runs (56 atoms): 19 s (8 k-points) and 37 s (36 k-points) on 16 vCPUs (Intel Xeon).", "r²SCAN single point with band energies, 5 runs (56 atoms, 8 k-points): from 34 s (bands at 8 k-points) to 99 s (bands at 35 k-points) on 16 vCPUs (Intel Xeon), summing to 5.0 min.", "r²SCAN+SOC single point with band energies (56 atoms, 8 k-points, with a search for the band edges over many further k-points): 2.6 min on 16 vCPUs (Intel Xeon).", "Together these used 2.3 vCPU-hours."]}}